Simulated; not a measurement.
{"molecule": "GeH2(OMe2)", "what": "The cross section and rate for the ionisation of (dimethyl ether)dihydridogermanium by electrons, with its polarisability, in the gas", "formula": "C2H8GeO", "ligands": {"OMe2": "dimethyl ether"}, "about": "Each species is calculated as one molecule in vacuum, in its lowest form found. Molecules are chosen to fill series, and some have never been made.", "series": ["The ions of MH2(OMe2), in the gas", "The ions of GeH2L (L neutral), in the gas"], "method": {"structure": "The lowest form found of the neutral, a singlet, from starts that the learned potential OrbMol-v2 proposed. It was relaxed in ωB97X-D3(BJ), in PySCF.", "cross_section": "The binary-encounter-Bethe (BEB) model of Kim and Rudd (Phys. Rev. A 50, 3954), a formula with no fitted constant, on the binding and kinetic energies of Hartree–Fock orbitals from PySCF 2.15.1. Those are in def2-TZVP. The level with the largest share (96%) of the orbital that ωB97X-D3(BJ)'s ion lacks is moved to ωB97M-V's vertical ionisation energy, as is any that lies above that, and the others keep Hartree–Fock's energies, which are often too deep. The rates depend strongly on those levels, so they're rougher than the peak. It's the total over all the ions that a collision gives, but leaves out excitation followed by autoionisation. Orbitals of like energies are listed together. Atoms beyond Ne have that basis uncontracted, and SBKJC core potentials, after Huo and Kim (Chem. Phys. Lett. 319, 576). Ionisation from those cores is left out.", "on_G₀W₀'s_levels": "The same sum, on ωB97X-D3(BJ)'s orbitals in that basis, with their binding energies from PySCF's G₀W₀ (density-fitted, by analytic continuation), and with no level moved. Each estimates a band of the photoelectron spectrum, without spin–orbit coupling, though beyond about 20 eV a real band often breaks up into satellites. Levels that DFT puts deeper than 40 eV only keep DFT's energies, and are marked so. A level's make-up is Löwdin's, in the free atoms' orbitals.", "dipole_and_polarisability": "ωB97M-V without its VV10 term, in PySCF, with all electrons in x2c-TZVPPall and diffuse functions. The polarisability is the electronic part alone, from the dipole in small static fields."}, "checks_against_measurements": ["On 13 measured peak cross sections of main-group molecules (etchants, CO2 and halides of Si, Ga, Ge and Sn), BEB on Hartree–Fock's levels is off by a mean of 1.54 Å² (20.6%), and it misses the limits that were set beforehand (20% in values, 50% in their differences, and 85% of those with the right sign). Its mean signed error is -9.8%, and its largest is 3.71 Å². Its differences between related molecules are 38% off, and 10 of the 11 that are clearly not zero have the right sign. On those 13, BEB on G₀W₀'s levels is off by 22.7%, and misses the limits too. On 7 more (alcohols, oxides of nitrogen and C2H2), which are too few to judge, the two are off by 12.5% and 20.6%, or 16.1% and 19.5% with a rough value for SiMe4.", "The rates, and the cross sections away from the peak, aren't checked.", "On 240 measured photoelectron bands up to 20 eV, of 50 small closed-shell molecules with no metal (matched in order), G₀W₀ is off by a mean of 0.24 eV (1.6%) and at most 1.0 eV, which passes the limit of 3% that was set beforehand. On 58 measured first bands of closed shells, many with heavy atoms, G₀W₀ is off by a mean of 0.15 eV (1.3%) and at most 0.5 eV, which passes the limit of 3% that was set beforehand. Radicals' aren't checked.", "On 16 measured polarisabilities (of hydrides, halides, three metallocenes and OsO4), ωB97M-V is off by a mean of 0.31 Å³ (3.6%), which passes the limit of 6% that was set beforehand, as do its trends. It had no case like this one, so this counts as unchecked."], "vertical_ionisation_energy_eV": {"ωB97M-V": 8.07, "PBE0-D3(BJ)": 7.98, "r²SCAN-D4": 7.98, "B2GP-PLYP-D3(BJ)": 8.01, "CCSD(T)": 8.14}, "Hartree–Fock_orbitals_[binding_eV,kinetic_eV,electrons]": [[8.0, 12.4, 2, "moved to the ionisation energy"], [10.9, 14.5, 2], [13.1, 50.1, 2], [14.5, 43.7, 2], [15.3, 33.5, 2], [15.9, 28.3, 2], [16.8, 17.5, 2], [18.5, 43.6, 2], [19.0, 37.2, 2], [20.1, 30.8, 2], [24.9, 41.7, 2], [27.4, 40.7, 2], [38.9, 68.2, 2], [307.5, 436.0, 4], [561.1, 794.4, 2]], "BEB_cross_section_Å²": {"10 eV": 0.715, "12 eV": 1.55, "15 eV": 2.88, "20 eV": 5.27, "30 eV": 8.84, "50 eV": 11.5, "70 eV": 11.8, "100 eV": 11.3, "200 eV": 8.74, "500 eV": 5.05, "1000 eV": 3.04}, "its_peak": {"eV": 67, "Å²": 11.8}, "BEB_rate_coefficient_for_Maxwellian_electrons_m³_per_s": {"kT = 2 eV": {"value": 8e-16, "with_the_methods'_highest_and_lowest_ionisation_energies": [7.6e-16, 8.4e-16]}, "kT = 3 eV": {"value": 4.5e-15, "with_the_methods'_highest_and_lowest_ionisation_energies": [4.4e-15, 4.7e-15]}, "kT = 5 eV": {"value": 2.2e-14, "with_the_methods'_highest_and_lowest_ionisation_energies": [2.2e-14, 2.3e-14]}, "kT = 10 eV": {"value": 9.5e-14, "with_the_methods'_highest_and_lowest_ionisation_energies": [9.4e-14, 9.6e-14]}}, "on_G₀W₀'s_levels": {"G₀W₀_levels_[binding_eV,kinetic_eV,electrons,make-up]": [[8.1, 13.0, 2, "60% Ge 4p, 22% Ge 4s"], [10.5, 16.0, 2, "59% H 1s, 36% Ge 4p"], [11.8, 52.5, 2, "60% O 2p, 24% H 1s"], [13.4, 46.3, 2, "40% O 2p, 24% H 1s"], [14.6, 33.7, 2, "55% C 2p, 35% H 1s"], [15.2, 28.9, 2, "60% C 2p, 37% H 1s"], [15.7, 19.1, 2, "36% H 1s, 33% Ge 4s"], [17.3, 44.7, 2, "40% C 2p, 36% O 2p"], [17.4, 35.0, 2, "45% C 2p, 30% O 2p"], [18.2, 27.7, 2, "30% O 2p, 24% C 2p"], [22.4, 42.8, 2, "35% H 1s, 34% C 2s"], [24.5, 42.4, 2, "47% C 2s, 28% H 1s"], [33.2, 68.4, 2, "61% O 2s"], [281.4, 435.5, 4, "99% C 1s", "DFT's"], [524.8, 793.8, 2, "100% O 1s", "DFT's"]], "BEB_cross_section_Å²": {"10 eV": 0.67, "12 eV": 1.59, "15 eV": 3.1, "20 eV": 5.89, "30 eV": 9.78, "50 eV": 12.5, "70 eV": 12.9, "100 eV": 12.3, "200 eV": 9.45, "500 eV": 5.44, "1000 eV": 3.28}, "its_peak": {"eV": 66, "Å²": 12.9}, "BEB_rate_coefficient_for_Maxwellian_electrons_m³_per_s": {"kT = 2 eV": 8.1e-16, "kT = 3 eV": 4.8e-15, "kT = 5 eV": 2.4e-14, "kT = 10 eV": 1e-13}, "agreement": "Its first level, at 8.12 eV, is 1% above ωB97M-V's vertical ionisation energy. Its peak is 9% above that on Hartree–Fock's levels, and its rate at kT = 3 eV is 5% above theirs."}, "in_ωB97M-V": {"dipole_moment_D": 3.91, "mean_polarisability_Å³": 10.7}, "atoms_in_ωB97X-D3(BJ)_Å": "Ge 0.000 0.000 0.000; H -0.547 -0.891 -1.208; H -0.227 -1.171 1.050; C -2.464 1.620 -0.518; O -2.057 0.561 0.349; C -3.009 -0.504 0.388; H -1.695 2.389 -0.464; H -2.552 1.254 -1.546; H -3.423 2.019 -0.178; H -3.975 -0.113 0.722; H -3.102 -0.958 -0.603; H -2.631 -1.239 1.094", "run_times": ["ωB97X-D3(BJ) relaxations of a neutral species, with its vibrations, and its single points in four functionals and with spin–orbit coupling, and its ions at that structure, its Hartree–Fock orbitals and its dipole in small fields, in PySCF (12 atoms): 571 s on 4 vCPUs (AMD EPYC).", "ωB97X-D3(BJ) single points of a neutral and its cation, with the neutral's Hartree–Fock orbitals and G0W0 levels, in PySCF (12 atoms): 52 s on 4 vCPUs (Intel Xeon)."]}